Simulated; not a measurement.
{"formula": "Ag2PtF6", "space_group": "R-3", "property": "Seebeck coefficient against doping and temperature", "of": {"carriers": "holes"}, "method": {"name": "Boltzmann equation at a constant relaxation time, on HSE06's bands with spin–orbit coupling, as our own script fitted them to its levels and r²SCAN's", "program": "The DFT code and BoltzTraP2 26.3.1", "known_error": "In our only tests with gaps over 1 eV in r²SCAN, on three oxides and TiCoSb, whose gaps reach 2.2 eV, it fell short of all 14 measured coefficients, typically by a third."}, "notes": ["BoltzTraP2 interpolated the bands from 117 k-points that symmetry leaves distinct, and misses further points near the edges by about 2 meV.", "Each mass is that of one parabolic band with as many holes and the same conductivity or Seebeck coefficient.", "The values without an axis are for grains of all orientations side by side.", "While one sign of carrier conducts, the coefficient depends on how the relaxation time changes with energy, and not on its length. The second set of values has scattering in proportion to the density of states, which in doped crystals missed measurements by more, nearly always falling short, and sometimes had the wrong sign.", "Doping only moves the Fermi level in the static crystal's bands, which is crude at 10²¹ per cm³. Phonon drag and polarons are left out, and whether the crystal can be so doped or so heated isn't calculated.", "The remaining notes are on the crystal's structure and ground state.", "r²SCAN+rVV10 puts Cu's and Ag's filled d levels too high, so such a compound's gap is typically 1 to 2 eV too narrow, and can close."], "caution": "Some of these results are doubtful; see the notes after them.", "values": {"net_doping_per_cm3": [1e+18, 1e+19, 1e+20, 1e+21], "seebeck_coefficient_microvolt_per_K": {"300 K": [842, 644, 445, 246], "600 K": [904, 706, 507, 309], "900 K": [937, 738, 540, 342]}, "seebeck_coefficient_with_scattering_by_density_of_states_microvolt_per_K": {"300 K": [813, 615, 417, 222], "600 K": [898, 700, 501, 304], "900 K": [937, 739, 540, 342]}, "seebeck_coefficient_by_axis_microvolt_per_K": {"a": {"300 K": [838, 640, 442, 242], "600 K": [897, 699, 500, 302], "900 K": [929, 730, 532, 334]}, "c": {"300 K": [853, 655, 457, 259], "600 K": [923, 724, 526, 328], "900 K": [956, 758, 559, 361]}}, "conductivity_over_relaxation_time_1e18_per_ohm_m_s": {"300 K": [0.0015, 0.015, 0.15, 1.4], "600 K": [0.00083, 0.0083, 0.083, 0.81], "900 K": [0.00061, 0.0061, 0.061, 0.6]}, "conductivity_over_relaxation_time_by_axis_1e18_per_ohm_m_s": {"a": {"300 K": [0.0017, 0.017, 0.17, 1.6], "600 K": [0.00092, 0.0092, 0.092, 0.88], "900 K": [0.00065, 0.0065, 0.065, 0.64]}, "c": {"300 K": [0.0011, 0.011, 0.1, 0.99], "600 K": [0.00067, 0.0067, 0.066, 0.65], "900 K": [0.00054, 0.0054, 0.054, 0.53]}}, "fermi_level_below_the_valence_band_top_eV": {"300 K": [-0.21, -0.15, -0.09, -0.03], "600 K": [-0.47, -0.35, -0.23, -0.11], "900 K": [-0.74, -0.56, -0.38, -0.2]}, "conductivity_mass_in_electron_masses": {"300 K": [19, 19, 19, 20], "600 K": [34, 34, 34, 35], "900 K": [46, 46, 46, 47]}, "seebeck_mass_in_electron_masses": {"300 K": [15, 15, 15, 14], "600 K": [12, 12, 12, 12], "900 K": [10, 10, 10, 10]}, "highest_power_factor_over_relaxation_time_1e10_W_per_m_K2_s": {"300 K": 8.4, "600 K": 7.7, "900 K": 7.0}, "doping_at_that_power_factor_per_cm3": {"300 K": 1e+21, "600 K": 1e+21, "900 K": 1e+21}, "seebeck_coefficient_at_that_power_factor_microvolt_per_K": {"300 K": 246, "600 K": 309, "900 K": 342}, "gap_of_these_bands_eV": 4.19}, "structure": {"cell": {"a": 6.052, "c": 11.534}, "sites": [["Ag", "6c", 0, 0, 0.2899], ["Pt", "3a", 0, 0, 0], ["F", "18f", 0.0412, 0.2926, 0.0879]], "relaxed_in": "r²SCAN+rVV10", "starting_structure": "a calculated one, made by putting other elements into a structure from the Materials Project or the Crystallography Open Database and relaxing it with the learned potential PET-OMat"}, "ground_state": {"method": "r²SCAN+rVV10", "program": "dft", "energy_above_hull_meV_per_atom": 0, "magnetic_order": "none"}, "notes_on_the_results": {"notes": ["The holes are so heavy that they may hop rather than move in bands, which the calculation assumes.", "The bands are r²SCAN's, corrected by a fit to HSE06's own levels at 40 k-points. Near the edges the fit misses a point that is left out of it by about 3 meV, on average.", "The bands have a gap of 4.19 eV, against a gap of 2.58 eV in r²SCAN with spin–orbit coupling.", "Within 0.3 eV of their top, the valence bands have maxima at a point near k = (0.03, 0.53, 0.16) (6 valleys), at a point near k = (0.71, −0.56, 0.49) (one valley, 0.08 eV lower), at the zone-boundary point k = (0, 0, 1.5) (one valley, 0.10 eV lower), at the zone-boundary point k = (0, 0.5, 1) (3 valleys, 0.16 eV lower) and further off at other points. Here k is in the reciprocal axes of the conventional cell. Valleys with a barrier of under 15 meV between them count as one.", "The highest power factor is sought among the dopings of 10¹⁷ to 10²¹ per cm³ that give the coefficient the carriers' own sign, and leave the Fermi level within 0.5 eV of the gap. At 300, 600 and 900 K it is still rising at one of those limits.", "The remaining notes are on the crystal's structure and ground state.", "The crystal's relaxation moved far from the starting structure."]}, "run_times": {"this_property": ["r²SCAN single point, 2 runs (9 atoms): 6 s (80 k-points) and 10 s (7×7×7 k-mesh) on 4 vCPUs (AMD EPYC).", "r²SCAN single point with band energies, 2 runs (9 atoms, 80 k-points): 7 s (bands at 22 k-points) and 13 s (bands at 92 k-points) on 4 vCPUs (AMD EPYC).", "r²SCAN+SOC single point with band energies, 4 runs (9 atoms, 80 k-points): from 9 s (bands at 17 k-points) to 20 s (bands at 60 k-points) on 16 vCPUs (Intel Xeon), summing to 51 s.", "r²SCAN+SOC single point with band energies (9 atoms, 80 k-points, bands at 10 k-points): 21 s on 4 vCPUs (Intel Xeon).", "Gaussian-process model of a hybrid's correction to the bands, 3 runs: 1 to 2 s each on 4 vCPUs (AMD EPYC), summing to 4 s.", "HSE06+SOC single point with band energies, 2 runs (9 atoms, 50 k-points, light settings): 73 s (bands at 12 k-points) and 3.0 min (bands at 18 k-points) on 16 vCPUs (Intel Xeon).", "BoltzTraP2, band interpolation and Boltzmann transport (9 atoms, 14 bands, 117 irreducible k-points): 9 s on 4 vCPUs (AMD EPYC).", "BoltzTraP2, band interpolation and search for valleys (9 atoms, 14 bands, 117 irreducible k-points): 5 s on 4 vCPUs (AMD EPYC).", "Together these used 86 vCPU-minutes."]}}